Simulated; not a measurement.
{"formula": "SrIn2NpBr8", "space_group": "P2/m", "property": "magnetic ground state among collinear orders", "method": {"name": "r²SCAN+rVV10", "program": "dft", "known_error": "On compounds of Ce, Yb and the actinides in our tests, it told rightly whether a magnet has a net moment or is an antiferromagnet in 29 of 41, and gave moments to 30 of 43 that have no magnetic order."}, "notes": ["The moments are spins alone, and a site's is that within a sphere whose radius is about 0.4 of its atom's shortest bond.", "A label such as Br2 counts that element's sites, in the structure's order.", "The values with spin–orbit coupling rest on a further run, with no atom moved and the spins started along c. All the others leave it out. A small change in an actinide's spin doesn't show that the coupling matters little.", "A partly filled 5f shell has several states in r²SCAN, and a calculation can end in one that is up to 0.1 eV per atom above the lowest, with another gap and another ranking of the magnetic orders.", "The moments on neptunium are the spins alone, without the orbital moment, which opposes the spin and is usually as large or larger. The real moments on neptunium, and their order, may be quite different, or they may vanish.", "r²SCAN puts the filled 5f levels of neptunium too high and the empty ones too low, so the real gap may be much wider than r²SCAN's, as it was by 1.5 to 2 eV in our tests of three dioxides."], "caution": "Some of these results are doubtful; see the notes after them.", "values": {"magnetic_order": "antiferromagnetic", "kind_of_order_is_decided_in_this_method": true, "net_moment_μB_per_formula_unit": 0.0, "site_moments_μB": {"Np": [3.02, -3.02], "Br2": [0.04, -0.04]}, "with_spin_orbit": {"sizes_of_spin_moments_μB": {"Np": 2.86}}, "without_it_on_the_same_k_points": {"sizes_of_spin_moments_μB": {"Np": 3.02}}, "list_of_orders": [{"order": "spins opposed in all of the Np–Np pairs at 6.86 Å, half at 7.37 Å and all at 8.87 Å", "energy_meV_per_magnetic_atom": -2.4}, {"order": "the ground state's order (spins opposed in all of the Np–Np pairs at 6.86 Å, none at 7.37 Å and none at 8.87 Å)", "energy_meV_per_magnetic_atom": -2.1}, {"order": "spins opposed in none of the Np–Np pairs at 6.86 Å, all at 7.37 Å and none at 8.87 Å", "energy_meV_per_magnetic_atom": -2.0}, {"order": "spins opposed in all of the Np–Np pairs at 6.86 Å, none at 7.37 Å and all at 8.87 Å", "energy_meV_per_magnetic_atom": -2.0}, {"order": "parallel spins", "energy_meV_per_magnetic_atom": 0}]}, "structure": {"cell": {"a": 7.372, "b": 8.867, "c": 6.858, "beta": 93.97}, "sites": [["Sr", "1a", 0, 0, 0], ["In", "2l", 0.5, 0.2491, 0.5], ["Np", "1b", 0, 0.5, 0], ["Br", "2m", 0.2368, 0, 0.3755], ["Br", "2n", 0.1911, 0.5, 0.3513], ["Br", "4o", 0.2321, 0.2712, 0.8792]], "relaxed_in": "r²SCAN+rVV10", "starting_structure": "a calculated one from the Alexandria database"}, "ground_state": {"method": "r²SCAN+rVV10", "program": "dft", "energy_above_hull_meV_per_atom": 135}, "notes_on_the_results": {"notes": ["By their coarse meshes of k-points, the list's energies can be several meV off.", "Spins are opposed in all of the Np–Np pairs at 6.86 Å and in none at 7.37 Å. The spins form alternating (001) layers, 6.8 Å apart. With its spins parallel, the net moment is 3.00 μB per formula unit, which counts the spin outside the spheres too.", "This is the lowest state found from 13 collinear starts. The list's distances and energies, per Np, are from rougher runs with fewer k-points, on the structure relaxed from parallel spins. With the full k-points, and relaxed only where that promised a gain, this state lies 2.0 meV per Np below parallel spins. Relaxing this order promised next to no gain, so its structure is the one to which the parallel start relaxed. The order that is lowest in the list ends 0.2 meV per Np above this one. The list leaves out further states, from −1.9 up."]}}